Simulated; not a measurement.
{"formula": "La2MgZnS5", "space_group": "Cmc2_1", "property": "spontaneous polarisation and its reversal", "method": {"name": "r²SCAN, by the Berry phase along a path from a relaxed non-polar structure, at 0 K", "program": "The DFT code, with our own scripts for that structure, the path, the branch and the barrier", "known_error": "In our tests on 22 ferroelectric phases, the polarisation at 0 K was typically 28% from the one measured at finite temperature and usually too high, by half or more in all five with barriers under 5 meV per atom. At worst it was 6.6 times the measured one in SrBi₂Ta₂O₉ and 3.5 times in Sn₂P₂S₆, or 1.9 and 2.3 times other published values, which we took up only after seeing those misses. No measurement tests the barrier or the field."}, "notes": ["The polarisation is the change from the reference, a non-polar structure halfway to the reversed crystal, on the one branch that the Berry phase follows over 6 points of a path from there to the crystal, which are interpolated and not relaxed. It is the charge that this route carries, and one that moves other atoms, or turns whole molecules, can give another size or the opposite sign.", "The reference was relaxed with its symmetry held, and is given with its own axes, origin and order of sites.", "The reference is the top of the path. Another route could be easier.", "The ideal field comes from the path's steepest slope of the energy against the polarisation, with the whole crystal turning over at once. Real crystals switch at far lower fields, by moving the walls between domains, if they don't break down first.", "Of five far references that were found, DFT was given only the two that a learned potential, PET-OMat, chose after relaxing each itself. No value here is the potential's.", "References were sought only in the crystal's primitive cell. An antipolar order that needs a larger cell wasn't tried, and could lie far lower, even below the crystal.", "The remaining notes are on the crystal's structure and ground state.", "The gap in r²SCAN is typically 20 to 30% too narrow, by our tests."], "caution": "Some of these results are doubtful; see the notes after them.", "values": {"spontaneous_polarisation_μC_per_cm2": 32.1, "switching_barrier_upper_bound_meV_per_atom": 67.3, "polar_well_depth_upper_bound_meV_per_atom": 67.3, "ideal_switching_field_upper_bound_MV_per_cm": 39.7, "its_components_along_the_axes_μC_per_cm2": {"c": 32.1}, "quanta_between_branches_μC_per_cm2": {"c": 48.2}, "shifts_along_the_polarisation_Å": {"La1": 0.23, "La2": 0.34, "Mg": 0.1, "Zn": 0.77, "S1": -0.4, "S2": 0.1, "S3": 0.13, "S4": 0.23, "S5": -0.06}, "reference_band_gap_eV": 0.87, "reference_energy_above_the_crystal_meV_per_atom": 67.3, "reference_structure": {"space_group": "Cmcm", "cell": {"a": 4.006, "b": 16.87, "c": 11.438}, "sites": [["La", "8f", 0, 0.3856, 0.0626], ["Mg", "4c", 0, 0.7131, 0.25], ["Zn", "4c", 0, 0.0859, 0.25], ["S", "4a", 0, 0, 0], ["S", "4c", 0, 0.5243, 0.25], ["S", "4c", 0, 0.8556, 0.25], ["S", "8f", 0, 0.1948, 0.1007]]}}, "structure": {"cell": {"a": 3.962, "b": 16.786, "c": 11.634}, "sites": [["La", "4a", 0, 0.1153, 0], ["La", "4a", 0, 0.1325, 0.3841], ["Mg", "4a", 0, 0.2045, 0.6759], ["Zn", "4a", 0, 0.4448, 0.2333], ["S", "4a", 0, 0.0493, 0.6332], ["S", "4a", 0, 0.2888, 0.0263], ["S", "4a", 0, 0.3123, 0.3279], ["S", "4a", 0, 0.3547, 0.687], ["S", "4a", 0, 0.4968, 0.9119]], "relaxed_in": "r²SCAN", "starting_structure": "a calculated one from the Alexandria database"}, "ground_state": {"method": "r²SCAN", "program": "dft", "energy_above_hull_meV_per_atom": 15, "magnetic_order": "none"}, "notes_on_the_results": {"notes": ["The shifts of the crystal's sites run from the reference to the crystal, and are measured from the mean of the S atoms. The largest shift in any direction is 0.93 Å, of Zn.", "The path has a gap at every point that was calculated.", "The search went on to far references, which take a large shear, or a shift of over 1.2 Å for some atom or 0.56 Å as a root mean square. Their paths' values are printed only for comparison, since a real crystal may well not switch by so long a route.", "A far one, in space group C2/c, lies 297 meV per atom above the crystal. Its unrelaxed path's barrier is 297 meV per atom, and it carries 80.2 μC/cm².", "A far one, in space group P2/m, lies 282 meV per atom above the crystal. Its unrelaxed path's barrier is 650 meV per atom, and it carries 16.1 μC/cm²."]}, "run_times": {"this_property": ["r²SCAN relaxation (18 atoms, 24 k-points, 9 steps): 34 s on 4 vCPUs (AMD EPYC).", "r²SCAN relaxation, 6 runs (18 atoms): from 6 s (81 k-points, 2 steps) to 34 s (24 k-points, 21 steps) on 16 vCPUs (AMD EPYC), summing to 99 s.", "r²SCAN single point (18 atoms, 120 k-points): 21 s on 4 vCPUs (Intel Xeon).", "r²SCAN single point (18 atoms, 108 k-points): 14 s on 16 vCPUs (AMD EPYC).", "r²SCAN single point with band energies, 6 runs (18 atoms): from 10 s (20 k-points, bands at 30 k-points) to 20 s (20 k-points, bands at 77 k-points) on 16 vCPUs (AMD EPYC), summing to 88 s.", "r²SCAN single point with band energies (18 atoms, 81 k-points, bands at 8 k-points): 19 s on 4 vCPUs (Intel Xeon).", "r²SCAN single point with Berry-phase polarisation, 26 runs (18 atoms, 147 k-points): 11 to 39 s each on 16 vCPUs (AMD EPYC), summing to 9.2 min.", "The learned potential PET-OMat, screening of polarisation-switching paths (18 atoms, 5 paths): 39 s on 4 vCPUs (AMD EPYC).", "Together these used 3.5 vCPU-hours."]}}